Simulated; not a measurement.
{"formula": "Fe2IrPd", "space_group": "Pmmm", "property": "Bader charges", "method": {"name": "r²SCAN, with Bader's analysis of the density", "program": "our DFT code", "known_error": "In our tests on over 100 crystals, our DFT code's and VASP's mean charges of an element differed by 0.01 e in the median, and by about 0.3 e at most, in perchlorates, where our DFT code's match a calculation with all the electrons."}, "notes": ["A Bader charge is not an oxidation state: in a salt it's usually smaller, and in an alloy it also counts how the atoms share the space.", "Our own script averages the atoms' charges, and gives any maximum of the density on a bond between two like atoms of a non-metal or metalloid to those atoms.", "Electrons between the atoms, as in an electride, count as an atom's unless the density has a maximum there.", "The values leave out spin–orbit coupling.", "The remaining notes are on the crystal's structure and ground state.", "r²SCAN puts the magnetic metals Cr, Fe and Co too low in energy beside many of their compounds, so one that has been made can seem unstable, most of all where that element is among its competing phases.", "r²SCAN can give a metal moments that are too large, or that the real one lacks, and can choose the wrong order."], "structure": {"cell": {"a": 2.806, "b": 3.44, "c": 5.619}, "sites": [["Fe", "2q", 0, 0, 0.2393], ["Ir", "1f", 0.5, 0.5, 0], ["Pd", "1h", 0.5, 0.5, 0.5]], "relaxed_in": "r²SCAN", "starting_structure": "a calculated one from the Alexandria database"}, "values": {"mean_charges_e": {"Fe": 0.72, "Ir": -0.87, "Pd": -0.57}, "mean_basin_volumes_Å3": {"Fe": 10.1, "Ir": 17.7, "Pd": 16.3}}, "ground_state": {"method": "r²SCAN", "program": "our DFT code", "energy_above_hull_meV_per_atom": 24, "magnetic_order": "antiferromagnetic"}, "run_times": {"this_property": ["Our DFT code, r²SCAN single point with Bader charges (8 atoms, 810 k-points, spin-polarised): 25 s on 16 vCPUs (Intel Xeon)."]}}